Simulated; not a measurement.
{"formula": "CrIrPt2", "space_group": "P4/mmm", "property": "orbital make-up of the electronic states", "method": {"name": "r²SCAN, with Löwdin's projections of the states", "program": "our DFT code", "known_error": "In our tests on 61 crystals, our DFT code and VASP agreed within 0.05 eV on a centre and 1 point on a share nine times in ten, but another choice of orbitals often changes a share by 10 to 60% of itself, and typically moves a centre by 0.1 eV, or by 0.3 for an early metal's d and 0.7 for a metal's p."}, "notes": ["Our DFT code projects the states on free atoms' orbitals, made orthogonal by Löwdin's method, and our own script averages over energy, so counts and shares are approximate.", "A shell's centre is the mean energy of the middle 80% of its filled states, over all its element's atoms, and its marks are the means around their 10% and 90% points. Its count includes its share of the bonds, so a formally empty shell has one too.", "Energies are from the Fermi level, and states are counted down to −12 eV, or −17 for Cr 3d. A shell may have gaps between its marks, so its centre is a mean and needn't be a level. Weight in a distant band can pull a mark far out, and the centre too.", "Densities of states are of both spins, and are converged to about 5%, except beside narrow peaks and in dips. Those at the Fermi level are averaged over about 0.1 eV, so beside a steep edge they take in its tail.", "The rest of the states lies in shells that aren't named, such as most elements' outer s, or in no orbital, as between the atoms. Most metals' empty p shells aren't projected on, so their neighbours' counts and shares take in part of that weight.", "These states are calculated without spin–orbit coupling, which would split Ir 5d and Pt 5d.", "The remaining notes are on the crystal's structure and ground state.", "r²SCAN puts the magnetic metals Cr, Fe and Co too low in energy beside many of their compounds, so one that has been made can seem unstable, most of all where that element is among its competing phases.", "r²SCAN can give a metal moments that are too large, or that the real one lacks, and can choose the wrong order."], "values": {"filled_shells": {"Cr 3d": {"electrons_per_atom": 4.9, "centre_eV": -2.3, "lower_mark_eV": -5.6, "upper_mark_eV": -0.4}, "Ir 5d": {"electrons_per_atom": 8.0, "centre_eV": -3.17, "lower_mark_eV": -6.2, "upper_mark_eV": -0.7}, "Pt 5d": {"electrons_per_atom": 8.8, "centre_eV": -4.13, "lower_mark_eV": -6.4, "upper_mark_eV": -1.4}}, "states_at_the_fermi_level_per_eV_per_atom": 1.06, "mean_states_per_eV_per_atom_in_ranges_from_the_fermi_level": {"−1.5 to 0 eV": 0.98, "−0.3 to 0 eV": 0.96, "0 to 0.3 eV": 1.05, "0 to 1.5 eV": 0.62}, "shares_at_the_fermi_level_percent": {"Pt 5d": 40, "Cr 3d": 29, "Ir 5d": 26, "the rest": 5}, "states_at_the_fermi_level_per_eV_per_atom_of_its_element": {"Cr 3d": 1.23, "Ir 5d": 1.09, "Pt 5d": 0.85}}, "structure": {"cell": {"a": 3.851, "c": 3.887}, "sites": [["Cr", "1a", 0, 0, 0], ["Ir", "1c", 0.5, 0.5, 0], ["Pt", "2e", 0, 0.5, 0.5]], "relaxed_in": "r²SCAN", "starting_structure": "a calculated one from the Alexandria database"}, "ground_state": {"method": "r²SCAN", "program": "our DFT code", "energy_above_hull_meV_per_atom": 67, "magnetic_order": "ferromagnetic"}, "notes_on_the_results": {"notes": ["Within 1.5 eV of the Fermi level the density of states, per eV and atom and averaged over about 0.1 eV, is highest (1.06) at +0.05 eV. Within 1.5 eV of the Fermi level it is lowest (0.27) at +1.35 eV."]}, "run_times": {"this_property": ["Our DFT code, r²SCAN single point with density of states (4 atoms, 9×9×9 k-mesh, 17×17×17 k-mesh for the density of states, spin-polarised): 36 s on 4 vCPUs (AMD EPYC)."]}}